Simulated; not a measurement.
{"formula": "Bi4Ta2O11", "space_group": "P-1", "property": "refractive index and optical absorption", "method": {"name": "r²SCAN with spin–orbit coupling, by independent particles, with the shift that would give HSE06's gap without the coupling, and without excitons, local fields or phonons", "program": "dft", "known_error": "In our tests it missed 15 measured gaps of compounds of Tl, Pb or Bi by 0.4 eV on average, mostly too low, and eight refractive indices were 4% too high."}, "notes": ["Each transition is smeared by 0.1 eV, which limits how well an onset is placed.", "The onsets share the error of HSE06's gap. In our tests on 35 oxides of early transition metals to which it gave over 4 eV, HSE06's gap was always wider than the measured one, mostly an edge of absorption, by 1.0 eV on average.", "The remaining notes are on the crystal's structure and ground state.", "With spin–orbit coupling a gap in r²SCAN is usually too narrow, so it needn't be nearer the real one than the gap without."], "caution": "The crystal's structure or ground state is in some doubt; see the notes after the results.", "structure": {"cell": {"a": 6.613, "b": 7.668, "c": 9.942, "alpha": 79.01, "beta": 89.57, "gamma": 89.87}, "sites": [["Bi", "2i", 0.0679, 0.0488, 0.3169], ["Bi", "2i", 0.1096, 0.5459, 0.3317], ["Bi", "2i", 0.2491, 0.8732, 0.023], ["Bi", "2i", 0.2644, 0.3749, 0.0196], ["Ta", "2i", 0.4105, 0.2024, 0.6906], ["Ta", "2i", 0.4155, 0.703, 0.6865], ["O", "2i", 0.0408, 0.0875, 0.1049], ["O", "2i", 0.0947, 0.6131, 0.118], ["O", "2i", 0.1316, 0.2576, 0.651], ["O", "2i", 0.1315, 0.6565, 0.673], ["O", "2i", 0.2832, 0.2691, 0.2623], ["O", "2i", 0.2862, 0.8542, 0.2629], ["O", "2i", 0.3428, 0.9464, 0.713], ["O", "2i", 0.3884, 0.1754, 0.8947], ["O", "2i", 0.4123, 0.6335, 0.9014], ["O", "2i", 0.4821, 0.4537, 0.685], ["O", "2i", 0.4941, 0.7823, 0.4998]], "relaxed_in": "r²SCAN", "starting_structure": "a calculated one from the Materials Project"}, "values": {"refractive_index_at_long_wavelengths": 2.36, "electronic_permittivity": 5.57, "refractive_index_at_589_nm": 2.46, "refractive_index_at_589_nm_by_polarisation": {"at 32° from c": 2.44, "at 4° from b": 2.47, "at 32° from a": 2.48}, "birefringence_at_long_wavelengths": 0.04, "birefringence_at_589_nm": 0.042, "abbe_number": 18, "onset_of_direct_absorption_at_1_per_μm_eV": 3.8, "onset_above_band_gap_eV": 0.11, "onset_of_direct_absorption_at_10_per_μm_eV": 4.01, "direct_absorption_at_589_nm_per_μm": 0, "efficiency_of_an_ideal_solar_cell_0.5_μm_thick_by_direct_absorption_percent": 0.3}, "ground_state": {"method": "r²SCAN", "program": "dft", "energy_above_hull_meV_per_atom": 0, "magnetic_order": "none"}, "notes_on_the_results": {"notes": ["Every transition is moved up by 0.77 eV, which without the coupling would make the least direct gap 4.08 eV, as in HSE06. The coupling narrows r²SCAN's least direct gap by 0.35 eV, to 2.96 eV, which the shift makes 3.73 eV. It narrows r²SCAN's band gap by 0.38 eV, and the same change turns the 4.07 eV in HSE06 into 3.69 eV.", "The polarisations' onsets lie close together: their spread, from where one reaches 1 per μm to where all do, is 0.06 eV.", "Up to 11 eV, the mean ε₂, smoothed, has a peak of 8.6 at 5.5 eV.", "Without the coupling, by the same functional and shift, absorption would reach 1 per μm at 4.15 eV, which is 0.08 eV above its band gap of 4.07 eV; the spread between polarisations would be 0.10 eV; the index at 589 nm would be 2.40; the Abbe number would be 21.2; a film's efficiency would be 0.0%.", "The remaining notes are on the crystal's structure and ground state.", "The ground state's band edges weren't searched for again with spin–orbit coupling, so its gap with that may be too wide.", "Without spin–orbit coupling, a wide gap in r²SCAN of an oxide of Bi is typically within about 10% of the measured edge of absorption."]}, "run_times": {"this_property": ["r²SCAN single point (34 atoms, 18 k-points): 9 s on 16 vCPUs (AMD EPYC).", "HSE06 single point with band energies (34 atoms, 18 k-points, bands at 2 k-points): 86 s on 16 vCPUs (Intel Xeon).", "r²SCAN+SOC single point with band energies (34 atoms, 18 k-points, with a search for the band edges over many further k-points): 36 s on 16 vCPUs (AMD EPYC).", "r²SCAN+SOC single point with independent-particle optics (34 atoms, 18 k-points, 144-point k-mesh for the optics, 250 empty bands): 83 min on 16 vCPUs (AMD EPYC).", "r²SCAN single point with independent-particle optics, 2 runs (34 atoms, 125 empty bands): 2.6 min (18 k-points, 144-point k-mesh for the optics) and 14 min (36 k-points) on 16 vCPUs (AMD EPYC).", "Together these used 27 vCPU-hours."]}}